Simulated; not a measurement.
{"formula": "C8H6Cl2Cu2N4", "space_group": "P2_1/c", "property": "relaxed structure and formation energy", "method": {"name": "r²SCAN+rVV10", "program": "dft", "known_error": "On molecular and organic crystals with hydrogen in our tests, none with a Hubbard U, it put 14 formation energies 0.1 eV per atom below their measured enthalpies, and made volumes 5% too small, on average. Its competing phases and elements may have used any of our builds. Put on one zero, their energies agreed within 0.13 meV per atom in nine of ten, but about one magnetic run in fifty ended in another state."}, "notes": ["The hull is built from a list of measured and predicted phases of these elements, in the same method. Most of those were relaxed by a learned potential and then loosely by DFT, which in a few left the potential's cell as it was.", "In our tests the cohesive energies of 22 transition metals missed by 0.4 eV per atom on average, and a compound carries its elements' errors in proportion.", "The formation energy leaves out zero-point energy, which matters with so much hydrogen.", "An organic compound can lie far above the hull and still keep, since its bonds change only over high barriers.", "The groups are judged by their atoms' distances, and leave out bonds to metals.", "A label such as C1 counts that element's sites, in the structure's order.", "The formation energy is relative to fcc Cu, graphite, N₂ molecules, H₂ molecules and Cl₂ molecules.", "Our list of phases has no other structure of this formula, so none was compared.", "r²SCAN binds monovalent Cu in halides too weakly against divalent Cu and the metal, by 0.3 to 0.5 eV for each Cu atom in our tests against measurement. So it makes the real CuCl, CuBr and CuI unstable, and halides with less Cu too stable.", "r²SCAN+rVV10 puts Cu's and Ag's filled d levels too high, so such a compound's gap is typically 0.6 to 1.1 eV too narrow, and can close."], "structure": {"cell": {"a": 6.293, "b": 13.279, "c": 6.542, "beta": 114.44}, "sites": [["Cu", "4e", 0.0338, 0.2291, 0.218], ["C", "4e", 0.1991, 0.5452, 0.254], ["C", "4e", 0.3076, 0.6148, 0.9293], ["C", "4e", 0.3472, 0.0124, 0.6949], ["C", "4e", 0.415, 0.5249, 0.0317], ["N", "4e", 0.1095, 0.6334, 0.1572], ["N", "4e", 0.1573, 0.6654, 0.9852], ["H", "4e", 0.1472, 0.5206, 0.3847], ["H", "4e", 0.3411, 0.6498, 0.7958], ["H", "4e", 0.4053, 0.0839, 0.779], ["Cl", "4e", 0.2762, 0.1838, 0.0522]], "relaxed_in": "r²SCAN+rVV10", "before_relaxation": {"source": "a measured one from the Crystallography Open Database", "space_group": "P2_1/c", "cell": {"a": 6.617, "b": 13.132, "c": 6.642, "beta": 114.23}, "sites": [["Cu", "4e", 0.0444, 0.2274, 0.2337], ["C", "4e", 0.2051, 0.5432, 0.2442], ["C", "4e", 0.3159, 0.6164, 0.9336], ["C", "4e", 0.3509, 0.0134, 0.6873], ["C", "4e", 0.4171, 0.5248, 0.0317], ["N", "4e", 0.1202, 0.632, 0.1519], ["N", "4e", 0.1694, 0.6665, 0.9843], ["H", "4e", 0.1631, 0.5169, 0.3563], ["H", "4e", 0.3557, 0.645, 0.8217], ["H", "4e", 0.4046, 0.0781, 0.7557], ["Cl", "4e", 0.2568, 0.1767, 0.0545]]}}, "values": {"formation_energy_eV_per_atom": -0.026, "energy_above_hull_meV_per_atom": 297, "cohesive_energy_eV_per_atom": 4.83, "band_gap_eV": 0.83, "gap_is_direct": false, "least_direct_gap_eV": 0.89, "density_g_per_cm3": 2.38, "volume_Å3_per_atom": 11.31, "magnetic_order": "none", "covalent_groups_of_non_metals_per_formula_unit": {"C8H6N4": 1}, "dimensions_of_bonding": 2, "is_polar": false, "nearest_neighbours_Å": {"C–H": 1.08, "C–N": 1.33, "C–C": 1.38, "Cu–N": 1.92, "Cu–Cl": 2.29}, "neighbours": {"Cu": "2 N at 1.92 and 1.96 Å (120° apart) and 2 Cl at 2.29 and 2.38 Å [CuN₂Cl₂ tetrahedron, angles 100 to 123°]", "C1 and C2": "1 H at 1.08 Å, 1 N at 1.33 to 1.34 Å and 1 C at 1.38 to 1.40 Å (N–C–C 124°)", "C3": "1 H at 1.08 Å and 2 C at 1.38 and 1.39 Å (C–C–C 118°)", "C4": "3 C (1 at 1.39, 1 at 1.40 and 1 at 1.46 Å)", "N1 and N2": "1 C at 1.33 to 1.34 Å, 1 N at 1.35 Å (C–N–N 118 to 120°) and 1 Cu at 1.92 to 1.96 Å", "H1, H2 and H3": "1 C at 1.08 Å", "Cl": "2 Cu at 2.29 and 2.38 Å (90° apart)"}, "shortest_distances_of_other_pairs_Å": {"Cu–Cu": 3.32}, "lowest_mixture_of_other_formulas": [{"formula": "NH4Cl", "space_group": "P-43m", "share_of_atoms": 0.409, "formation_energy_eV_per_atom": -0.706, "structure_is_from": "the Materials Project"}, {"formula": "C", "share_of_atoms": 0.364}, {"formula": "N2", "space_group": "P4_2/mnm", "share_of_atoms": 0.114, "formation_energy_eV_per_atom": -0.047, "structure_is_from": "the Materials Project"}, {"formula": "Cu", "share_of_atoms": 0.074}, {"formula": "Cu3Cl4", "space_group": "I-42m", "share_of_atoms": 0.04, "formation_energy_eV_per_atom": -0.725, "structure_is_from": "OQMD"}], "energy_above_that_mixture_meV_per_atom": 297}, "measured": ["Measured at an unlisted temperature: a = 6.617 Å, b = 13.132 Å, c = 6.642 Å and β = 114.23° (Dalton transactions, 2007; COD 7005652). The relaxed volume is 5.4% smaller. In the measured cell, the relaxed fractional coordinates put every atom but H within 0.17 Å of its measured place, and every H within 0.26 Å. A measured place of H is often rough, above all where it was found with X-rays, which hardly see H and put it too near the atom that it is bonded to. One Cu atom's 2 nearest N in the measured crystal lie at a mean of 2.05 Å, and in the relaxed one the same atoms lie at a mean of 1.94 Å. Either the calculation or the measurement may be at fault, since published coordinates are often much less sure than the cell.", "Measured: volume 11.96 Å³/atom (296 K, diffraction)."], "notes_on_the_results": {"notes": ["DFT reaches this structure both by itself and after a learned potential has taken the relaxation's first steps. No distortion of lower symmetry was looked for, except any that an order of spins or orbitals brings, so the crystal may be unstable against one.", "Its volume ends 5% smaller than in the measured structure from which it began. The calculation leaves out thermal and zero-point expansion.", "Through its 2 N and 2 Cl, Cu shares corners with 2 Cu (Cu–Cl–Cu 90°). That count leaves out C.", "The strongest bonds, judged by their lengths, form layers, and the shortest contact between those is H–Cl at 2.61 Å. Between atoms other than H it is C–N at 3.27 Å.", "No moments survive from a start with parallel spins.", "The band gap is indirect, from a point near k = (0.4, 0.17, 0.17) to a point near k = (0.09, 0, 0.45). The least direct gap lies at a point near k = (0.13, 0.02, 0.37). Here k is in the reciprocal axes of the conventional cell."]}, "run_times": {"relaxation_and_ground_state": ["The learned potential PET-MAD, first guess at the structure, which DFT may not use (44 atoms): 29 s on 4 vCPUs (Intel Xeon).", "r²SCAN+rVV10 single point, 4 runs (44 atoms): from 15 s (16 k-points, spin-polarised) to 21 s (20 k-points, spin-polarised) on 16 vCPUs (AMD EPYC), summing to 76 s.", "r²SCAN+rVV10 relaxation, 4 runs (44 atoms): from 19 s (20 k-points, 7 steps) to 34 s (40 k-points, 10 steps) on 16 vCPUs (AMD EPYC), summing to 98 s.", "r²SCAN+rVV10 single point with band energies, 3 runs (44 atoms, 48 k-points): from 16 s (bands at 10 k-points) to 32 s (bands at 110 k-points) on 16 vCPUs (AMD EPYC), summing to 67 s.", "Together these used 66 vCPU-minutes."]}}